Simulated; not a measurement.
{"formula": "C4H4Br4O4Pb3", "space_group": "Pbcn", "property": "refractive index and optical absorption", "method": {"name": "r²SCAN with spin–orbit coupling, by independent particles, with the shift that would give HSE06's gap without the coupling, and without excitons, local fields or phonons", "program": "dft", "known_error": "In our tests it missed 15 measured gaps of compounds of Tl, Pb or Bi by 0.4 eV on average, mostly too low, and eight refractive indices were 4% too high."}, "notes": ["Each transition is smeared by 0.1 eV, which limits how well an onset is placed.", "In our tests on five halides of Tl or Pb, HSE06's gap with the coupling was 0.4 to 1.0 eV narrower than the measured one.", "The remaining notes are on the crystal's structure and ground state.", "The gap in r²SCAN+rVV10 is typically 20 to 30% too narrow, by our tests.", "With spin–orbit coupling a gap in r²SCAN+rVV10 is usually too narrow, so it needn't be nearer the real one than the gap without."], "caution": "The crystal's structure or ground state is in some doubt; see the notes after the results.", "values": {"refractive_index_at_long_wavelengths": 2.16, "electronic_permittivity": 4.65, "refractive_index_at_589_nm": 2.27, "refractive_index_at_589_nm_by_polarisation": {"along a": 2.26, "along b": 2.26, "along c": 2.29}, "birefringence_at_long_wavelengths": 0.017, "birefringence_at_589_nm": 0.031, "abbe_number": 13, "onset_of_direct_absorption_at_1_per_μm_eV": 3.55, "onset_above_band_gap_eV": 0.02, "onset_of_direct_absorption_at_10_per_μm_eV": 3.75, "direct_absorption_at_589_nm_per_μm": 0, "efficiency_of_an_ideal_solar_cell_0.5_μm_thick_by_direct_absorption_percent": 1.0}, "structure": {"cell": {"a": 8.142, "b": 14.698, "c": 10.666}, "sites": [["Pb", "4c", 0, 0.015, 0.25], ["Pb", "8d", 0.1343, 0.2489, 0.5583], ["H", "8d", 0.0811, 0.4658, 0.3798], ["H", "8d", 0.0918, 0.4672, 0.6625], ["C", "8d", 0.0266, 0.4693, 0.1809], ["C", "8d", 0.1396, 0.3912, 0.152], ["O", "8d", 0.0838, 0.3191, 0.1044], ["O", "8d", 0.2077, 0.1014, 0.6758], ["Br", "8d", 0.1363, 0.0963, 0.989], ["Br", "8d", 0.2378, 0.3337, 0.8234]], "relaxed_in": "r²SCAN+rVV10", "starting_structure": "a measured one from the Crystallography Open Database"}, "measured": ["The measured optical gap is 3.71 eV, at an unstated temperature, from a Tauc plot of absorption, taken here to be of the form with space group Pbcn (Sun et al., Advanced Science, 2023).", "A measured optical gap includes the effect of vibrations, which usually narrow it, by as much as 1 eV in the widest gaps. The exciton's binding lowers it too, and only some calculations include that. It can lie above a calculated one where the gap is indirect or forbidden, or where it is read from a Tauc plot, which depends on the kind of transition that is assumed."], "ground_state": {"method": "r²SCAN+rVV10", "program": "dft", "energy_above_hull_meV_per_atom": 74, "magnetic_order": "none"}, "notes_on_the_results": {"notes": ["Every transition is moved up by 0.51 eV, which without the coupling would make the least direct gap 4.19 eV, as in HSE06. The coupling narrows r²SCAN's least direct gap by 0.64 eV, to 3.04 eV, which the shift makes 3.55 eV. It narrows r²SCAN's band gap by 0.61 eV, and the same change turns the 4.14 eV in HSE06 into 3.53 eV.", "The polarisations' onsets lie close together: their spread, from where one reaches 1 per μm to where all do, is 0.06 eV.", "Up to 11 eV, the mean ε₂, smoothed by 0.1 eV, has peaks of 6.5 at 4.7 eV and 5.3 at 7.1 eV.", "Without the coupling, by the same functional and shift, absorption would reach 1 per μm at 4.19 eV, which is 0.05 eV above its band gap of 4.14 eV; the index at 589 nm would be 2.19; the Abbe number would be 18.1; a film's efficiency would be 0.0%.", "The remaining notes are on the crystal's structure and ground state.", "The ground state's band edges weren't searched for again with spin–orbit coupling, so its gap with that may be too wide."]}, "run_times": {"this_property": ["r²SCAN single point, 2 runs (76 atoms): 15 s (12 k-points) and 21 s (36 k-points) on 16 vCPUs (AMD EPYC).", "r²SCAN single point with band energies, 4 runs (76 atoms, 12 k-points): from 24 s (bands at 14 k-points) to 71 s (bands at 66 k-points) on 16 vCPUs, summing to 3.2 min.", "HSE06 single point with band energies (76 atoms, 4 k-points, bands at 9 k-points): 66 s on 32 vCPUs (AMD EPYC).", "r²SCAN+SOC single point with band energies (76 atoms, 12 k-points, with a search for the band edges over many further k-points): 2.6 min on 16 vCPUs (Intel Xeon).", "r²SCAN+SOC single point with independent-particle optics (76 atoms, 18 k-points, 144-point k-mesh for the optics, 968 bands): 22 min on 16 vCPUs (AMD EPYC).", "r²SCAN single point with independent-particle optics, 2 runs (76 atoms, 18 k-points, 484 bands): 2.7 min (k·p interpolation between the k-points) and 2.9 min (144-point k-mesh for the optics) on 16 vCPUs.", "Together these used 9.6 vCPU-hours."]}}